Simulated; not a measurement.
{"material": "amorphous Lu₀.₆Sc₀.₄O₁.₅ on 4H-SiC", "family": "amorphous insulators on GaN and silicon carbide", "design": {"channel": "4H-SiC", "host": "Lu", "guest": "Sc", "share": 0.4, "nitrogen": 0}, "what": "one cell of amorphous Lu₀.₆Sc₀.₄O₁.₅", "formula": "Lu24Sc16O60", "method": "Quenched from the melt with the learned potential PET-MAD, which also gave the vibrations, and relaxed with its cell in r²SCAN (our DFT code). The gap with vibrations is from one snapshot, so its difference from the gap at rest is noisy. A gap is at Γ. It passes over one filled level for every 20 anions, and up to as many empty ones that are spread over fewer than ten atoms. The optical permittivity is from r²SCAN in VASP.", "check_against_measurements": {"summary": "Barriers for holes were compared with 18 photoemission values from three groups, mostly of simple oxides on GaN. A change of insulator within one group's values was 0.63 eV off, against 1.03 eV for predicting no change, but among the metal oxides alone it was hardly better than predicting no change. Barriers for electrons failed the same check (1.6 eV off, no better than no change), and oxynitrides, the interface's own dipole and the other properties are unchecked.", "properties": {"barrier for holes": {"bar": "missed, with an error in a change of 0.63 eV, where 0.5 was allowed and predicting no change gives 1.03", "least_change_taken_as_resolved": "0.65 eV"}}, "failed": {"barrier for electrons": "an error in a change of 1.63 eV, against a bar of 0.50 and 1.60 for predicting no change"}}, "known_limit": "Against 12 measured cases on GaN and SiC, ten of this method's conduction edges were within about 0.8 eV, as often high as low. MgO's was about 3 eV too low, and that of an oxide of Al and Ti 1.5 eV too high. So a change in the barrier for electrons between insulators was no better than predicting none.", "caveats": ["By our own rule, a cell is partly crystallised if its cations' strongest Bragg peak is over half a perfect crystal's. Glassy ones have 0.15 to 0.4 of it, and some lie between.", "The hybrid's gaps of these glasses can miss those of real films by about 2 eV either way. Silica's is 9.9 eV against a measured 8.9 (Afanas'ev and Stesmans, 2000), and MgO's barriers on GaN are 2.3 eV for holes and 0.1 for electrons, against a measured 1.2 and 2.8 (Supardan and colleagues, 2019)."], "quench_ps": 13.8, "partly_crystallised": false, "density_g_cm3": 6.981, "optical_permittivity_zz": 3.741, "gap_ev": {"r2scan": 4.049, "hse06": 5.178, "dielectric_dependent_pbe0": 6.071, "dielectric_dependent_pbe0_with_vibrations": 5.791}, "cations": {"Lu": {"anions_around": 5.958, "median_bond_angstrom": 2.214}, "Sc": {"anions_around": 5.5, "median_bond_angstrom": 2.109}}, "largest_force_left_ev_angstrom": 0.051, "structure_from_learned_potential": {"lattice_angstrom": [[11.153, 0.0, 0.0], [0.0, 11.153, 0.0], [0.0, 0.0, 11.153]], "sites_fractional": [["O", 0.901, 0.4932, 0.1651], ["Lu", 0.6803, 0.1891, 0.812], ["Lu", 0.2548, 0.167, 0.7276], ["O", 0.7969, 0.1751, 0.4883], ["Lu", 0.0862, 0.6527, 0.9047], ["O", 0.7503, 0.8229, 0.0625], ["Sc", 0.917, 0.8866, 0.1104], ["Lu", 0.7693, 0.1202, 0.3089], ["O", 0.1359, 0.9209, 0.1329], ["Sc", 0.785, 0.6864, 0.6804], ["Lu", 0.0053, 0.1543, 0.5071], ["O", 0.0771, 0.1025, 0.7872], ["O", 0.8618, 0.2671, 0.804], ["O", 0.1058, 0.1701, 0.0438], ["O", 0.5864, 0.1218, 0.6428], ["Lu", 0.8208, 0.6535, 0.9761], ["O", 0.4036, 0.1286, 0.1258], ["O", 0.1837, 0.4843, 0.5708], ["Lu", 0.552, 0.9151, 0.3226], ["O", 0.4337, 0.8954, 0.4607], ["O", 0.6736, 0.5709, 0.065], ["Lu", 0.9527, 0.9484, 0.7675], ["O", 0.2263, 0.6827, 0.2802], ["O", 0.1858, 0.1963, 0.545], ["O", 0.8278, 0.5064, 0.4094], ["O", 0.4471, 0.5266, 0.7892], ["O", 0.1583, 0.7681, 0.5305], ["O", 0.4439, 0.6103, 0.5303], ["O", 0.3108, 0.0949, 0.9011], ["Lu", 0.4461, 0.9898, 0.9973], ["Sc", 0.7781, 0.6984, 0.4013], ["Sc", 0.5062, 0.2527, 0.5612], ["O", 0.3895, 0.3938, 0.0111], ["O", 0.2967, 0.8486, 0.9543], ["O", 0.6841, 0.5821, 0.8096], ["O", 0.6047, 0.0603, 0.929], ["Sc", 0.2298, 0.8169, 0.6881], ["O", 0.6084, 0.6905, 0.3064], ["Lu", 0.5434, 0.4776, 0.9498], ["Sc", 0.7792, 0.3705, 0.5398], ["O", 0.7846, 0.036, 0.7632], ["O", 0.9407, 0.5239, 0.8927], ["O", 0.6643, 0.8419, 0.678], ["Sc", 0.2774, 0.4574, 0.7304], ["Lu", 0.5821, 0.731, 0.1137], ["O", 0.0546, 0.2396, 0.3334], ["Sc", 0.5227, 0.7783, 0.5755], ["Lu", 0.0398, 0.6273, 0.2103], ["Lu", 0.3976, 0.7043, 0.8715], ["O", 0.2743, 0.3119, 0.2156], ["Lu", 0.2868, 0.2407, 0.0284], ["Sc", 0.4625, 0.2359, 0.253], ["O", 0.6628, 0.6423, 0.5511], ["Lu", 0.1491, 0.9814, 0.9465], ["O", 0.5929, 0.3996, 0.4898], ["O", 0.1807, 0.6015, 0.064], ["Sc", 0.7302, 0.4085, 0.1366], ["Sc", 0.8034, 0.4336, 0.8113], ["O", 0.2653, 0.9892, 0.6512], ["O", 0.3822, 0.3145, 0.6682], ["O", 0.4505, 0.8701, 0.1669], ["O", 0.9074, 0.7121, 0.5413], ["Sc", 0.5354, 0.5236, 0.3734], ["Lu", 0.0829, 0.0881, 0.2196], ["O", 0.9596, 0.3473, 0.5141], ["O", 0.9483, 0.9775, 0.9628], ["Lu", 0.0243, 0.2501, 0.8893], ["O", 0.7153, 0.8921, 0.4193], ["Lu", 0.289, 0.0316, 0.4742], ["Lu", 0.6966, 0.9, 0.8743], ["Sc", 0.994, 0.5258, 0.5326], ["Lu", 0.2767, 0.789, 0.1361], ["Lu", 0.319, 0.4985, 0.1572], ["Lu", 0.7299, 0.0046, 0.5824], ["O", 0.5631, 0.3992, 0.2261], ["O", 0.9378, 0.9733, 0.5701], ["O", 0.0836, 0.4985, 0.3577], ["O", 0.5857, 0.0989, 0.2918], ["Lu", 0.2653, 0.6211, 0.4545], ["O", 0.8065, 0.2841, 0.2386], ["O", 0.8567, 0.5043, 0.6529], ["Sc", 0.5673, 0.5142, 0.6534], ["O", 0.9084, 0.0233, 0.2305], ["O", 0.6894, 0.3523, 0.9619], ["O", 0.3606, 0.4829, 0.3514], ["O", 0.9784, 0.7259, 0.0525], ["Lu", 0.2181, 0.3376, 0.4073], ["O", 0.1867, 0.3311, 0.8312], ["O", 0.2295, 0.6291, 0.7832], ["O", 0.4288, 0.6297, 0.0602], ["O", 0.3908, 0.201, 0.4206], ["Sc", 0.0134, 0.8489, 0.4547], ["O", 0.5411, 0.8137, 0.937], ["O", 0.9337, 0.7621, 0.3072], ["Sc", 0.939, 0.3864, 0.3113], ["O", 0.1172, 0.0012, 0.3966], ["O", 0.4062, 0.7872, 0.7034], ["O", 0.1016, 0.8354, 0.814], ["O", 0.851, 0.7778, 0.824], ["O", 0.6602, 0.3585, 0.6981]]}, "structure_after_r2scan": {"lattice_angstrom": [[11.306, -0.013, 0.039], [-0.013, 10.91, 0.233], [0.039, 0.233, 11.341]], "sites_fractional": [["O", 0.8944, 0.4995, 0.1684], ["Lu", 0.6848, 0.1867, 0.8084], ["Lu", 0.2542, 0.1729, 0.7196], ["O", 0.799, 0.1717, 0.486], ["Lu", 0.0944, 0.6513, 0.9183], ["O", 0.7526, 0.8173, 0.0533], ["Sc", 0.9107, 0.8906, 0.1028], ["Lu", 0.7656, 0.1074, 0.3144], ["O", 0.1407, 0.9345, 0.1318], ["Sc", 0.7856, 0.6825, 0.6851], ["Lu", 0.0053, 0.1533, 0.5038], ["O", 0.0816, 0.1106, 0.7836], ["O", 0.8636, 0.2616, 0.8122], ["O", 0.1071, 0.1805, 0.0381], ["O", 0.5928, 0.1231, 0.639], ["Lu", 0.8293, 0.6416, 0.9841], ["O", 0.4073, 0.1228, 0.1165], ["O", 0.1798, 0.4976, 0.574], ["Lu", 0.5468, 0.9036, 0.3256], ["O", 0.4269, 0.8866, 0.4611], ["O", 0.6764, 0.5665, 0.0721], ["Lu", 0.9566, 0.9504, 0.7679], ["O", 0.1839, 0.7316, 0.305], ["O", 0.1854, 0.2011, 0.5371], ["O", 0.8205, 0.5068, 0.414], ["O", 0.455, 0.5324, 0.7858], ["O", 0.1597, 0.7787, 0.5421], ["O", 0.4369, 0.6059, 0.5266], ["O", 0.3132, 0.0953, 0.8936], ["Lu", 0.4473, 0.9866, 0.9923], ["Sc", 0.7775, 0.6971, 0.4055], ["Sc", 0.4997, 0.241, 0.5475], ["O", 0.3991, 0.3878, 0.9998], ["O", 0.2943, 0.8444, 0.9628], ["O", 0.7054, 0.5848, 0.8325], ["O", 0.6072, 0.0551, 0.9245], ["Sc", 0.23, 0.818, 0.695], ["O", 0.6056, 0.6906, 0.3092], ["Lu", 0.5565, 0.4798, 0.9434], ["Sc", 0.7777, 0.3714, 0.5448], ["O", 0.7866, 0.0324, 0.76], ["O", 0.9561, 0.5111, 0.9013], ["O", 0.6622, 0.8355, 0.6795], ["Sc", 0.2829, 0.4671, 0.7249], ["Lu", 0.5855, 0.7292, 0.1123], ["O", 0.0512, 0.2472, 0.3297], ["Sc", 0.519, 0.7724, 0.5836], ["Lu", 0.036, 0.6356, 0.2195], ["Lu", 0.3966, 0.7041, 0.8782], ["O", 0.2787, 0.3038, 0.2112], ["Lu", 0.2908, 0.2375, 0.0193], ["Sc", 0.4597, 0.224, 0.2463], ["O", 0.6582, 0.6334, 0.564], ["Lu", 0.1507, 0.9836, 0.9455], ["O", 0.588, 0.3925, 0.4863], ["O", 0.1916, 0.6097, 0.0865], ["Sc", 0.7232, 0.3998, 0.1393], ["Sc", 0.811, 0.4326, 0.8159], ["O", 0.2695, 0.9941, 0.6502], ["O", 0.3914, 0.3272, 0.6539], ["O", 0.45, 0.8632, 0.1689], ["O", 0.9062, 0.709, 0.5379], ["Sc", 0.5259, 0.5223, 0.3684], ["Lu", 0.0748, 0.0964, 0.2141], ["O", 0.9553, 0.3454, 0.5182], ["O", 0.9538, 0.9814, 0.9586], ["Lu", 0.0306, 0.2624, 0.8841], ["O", 0.712, 0.8979, 0.4191], ["Lu", 0.2805, 0.0241, 0.4717], ["Lu", 0.6963, 0.8903, 0.8685], ["Sc", 0.9959, 0.5238, 0.5367], ["Lu", 0.2702, 0.795, 0.1487], ["Lu", 0.3346, 0.4877, 0.1448], ["Lu", 0.7335, 0.0014, 0.5839], ["O", 0.5485, 0.3964, 0.2274], ["O", 0.94, 0.9682, 0.5701], ["O", 0.0788, 0.4995, 0.3615], ["O", 0.5839, 0.093, 0.2887], ["Lu", 0.2596, 0.6343, 0.453], ["O", 0.8003, 0.2827, 0.2495], ["O", 0.8642, 0.5027, 0.6585], ["Sc", 0.551, 0.4967, 0.6412], ["O", 0.9033, 0.0282, 0.2185], ["O", 0.6936, 0.3464, 0.9685], ["O", 0.349, 0.5046, 0.3363], ["O", 0.9846, 0.7296, 0.054], ["Lu", 0.2129, 0.3398, 0.3924], ["O", 0.1978, 0.3368, 0.8242], ["O", 0.2328, 0.6299, 0.7943], ["O", 0.4446, 0.6182, 0.0527], ["O", 0.3875, 0.1908, 0.4143], ["Sc", 0.0168, 0.8447, 0.4514], ["O", 0.5388, 0.8133, 0.9373], ["O", 0.9215, 0.7644, 0.3073], ["Sc", 0.9285, 0.3905, 0.3145], ["O", 0.1094, 0.0064, 0.3929], ["O", 0.4052, 0.789, 0.7076], ["O", 0.1053, 0.8366, 0.8203], ["O", 0.8579, 0.7763, 0.8211], ["O", 0.6687, 0.3659, 0.7023]]}, "run_times": ["r²SCAN and HSE06 on the channel's crystal in our DFT code (8 atoms): 8 s on 16 vCPUs (Intel Xeon).", "melt, quench and vibrations of the glass with PET-MAD, 6 runs (100 atoms): 1,513 to 2,542 s each on 4 vCPUs (AMD EPYC).", "r²SCAN relaxation of the glass in our DFT code, 6 runs (100 atoms): 186 to 622 s each on 16 vCPUs (AMD EPYC, Intel Xeon).", "levels of the glass in our DFT code, once with HSE06 and twice with dielectric-dependent PBE0, 6 runs (100 atoms): 403 to 623 s each on 16 vCPUs (AMD EPYC).", "melt and quench of the insulator on the channel with PET-MAD, 10 runs (275 atoms): 1,389 to 2,913 s each on 16 vCPUs (AMD EPYC).", "r²SCAN relaxation of the stack in our DFT code, 10 runs (371 atoms): 199 to 428 s each on 16 vCPUs (AMD EPYC, Intel Xeon)."]}